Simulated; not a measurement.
{"formula": "ScHfPt4Ge2", "space_group": "Amm2", "property": "orbital make-up of the electronic states", "method": {"name": "r²SCAN, with Löwdin's projections of the states", "program": "our DFT code", "known_error": "In our tests on 61 crystals, our DFT code and VASP agreed within 0.05 eV on a centre and 1 point on a share nine times in ten, but another choice of orbitals often changes a share by 10 to 60% of itself, and typically moves a centre by 0.1 eV, or by 0.3 for an early metal's d and 0.7 for a metal's p."}, "notes": ["Our DFT code projects the states on free atoms' orbitals, made orthogonal by Löwdin's method, and our own script averages over energy, so counts and shares are approximate.", "A shell's centre is the mean energy of the middle 80% of its filled states, over all its element's atoms, and its marks are the means around their 10% and 90% points. Its count includes its share of the bonds, so a formally empty shell has one too.", "Energies are from the Fermi level, and states are counted down to −12 eV, or −17 for Sc 3d, Hf 5d, Ge 4s and Ge 4p. A shell may have gaps between its marks, so its centre is a mean and needn't be a level. Weight in a distant band can pull a mark far out, and the centre too.", "Densities of states are of both spins, and are converged to about 5%, except beside narrow peaks and in dips. Those at the Fermi level are averaged over about 0.1 eV, so beside a steep edge they take in its tail.", "The rest of the states lies in shells that aren't named, such as most elements' outer s, or in no orbital, as between the atoms. Most metals' empty p shells aren't projected on, so their neighbours' counts and shares take in part of that weight.", "The d shell of Sc is wide enough to take in part of the neighbours' states, so its weight in the filled states and at the Fermi level can be too high.", "These states are calculated without spin–orbit coupling, which would split Hf 5d and Pt 5d."], "values": {"filled_shells": {"Sc 3d": {"electrons_per_atom": 1.8, "centre_eV": -2.81, "lower_mark_eV": -6.5, "upper_mark_eV": -0.6}, "Hf 5d": {"electrons_per_atom": 2.9, "centre_eV": -3.43, "lower_mark_eV": -7.2, "upper_mark_eV": -0.7}, "Pt 5d": {"electrons_per_atom": 8.9, "centre_eV": -4.1, "lower_mark_eV": -6.1, "upper_mark_eV": -2.0}, "Ge 4s": {"electrons_per_atom": 1.4, "centre_eV": -10.0, "lower_mark_eV": -11.8, "upper_mark_eV": -2.8}, "Ge 4p": {"electrons_per_atom": 3.0, "centre_eV": -4.72, "lower_mark_eV": -7.4, "upper_mark_eV": -0.9}}, "states_at_the_fermi_level_per_eV_per_atom": 0.28, "mean_states_per_eV_per_atom_in_ranges_from_the_fermi_level": {"−1.5 to 0 eV": 0.36, "−0.3 to 0 eV": 0.3, "0 to 0.3 eV": 0.33, "0 to 1.5 eV": 0.46}, "shares_at_the_fermi_level_percent": {"Pt 5d": 31, "Ge 4p": 26, "Hf 5d": 17, "Sc 3d": 13, "Ge 4s": 2, "the rest": 10}, "states_at_the_fermi_level_per_eV_per_atom_of_its_element": {"Sc 3d": 0.29, "Hf 5d": 0.37, "Pt 5d": 0.17, "Ge 4s": 0.019, "Ge 4p": 0.29}}, "structure": {"cell": {"a": 7.029, "b": 3.756, "c": 10.093}, "sites": [["Sc", "2a", 0, 0, 0], ["Hf", "2b", 0.5, 0, 0.0887], ["Pt", "4c", 0.202, 0, 0.676], ["Pt", "4c", 0.3007, 0, 0.4135], ["Ge", "2a", 0, 0, 0.2822], ["Ge", "2b", 0.5, 0, 0.8077]], "relaxed_in": "r²SCAN", "starting_structure": "a calculated one from the Open Quantum Materials Database"}, "ground_state": {"method": "r²SCAN", "program": "our DFT code", "energy_above_hull_meV_per_atom": 49, "magnetic_order": "none"}, "notes_on_the_results": {"notes": ["Within 1.5 eV of the Fermi level the density of states, per eV and atom and averaged over about 0.1 eV, is highest (0.75) at the upper end of that range. Within 1.5 eV of the Fermi level it is lowest (0.27) at −0.60 eV."]}, "run_times": {"this_property": ["Our DFT code, r²SCAN single point with density of states (8 atoms, 500 k-points, 3,610-point k-mesh for the density of states): 71 s on 16 vCPUs (AMD EPYC)."]}}